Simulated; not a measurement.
{"subject": "Diffusion of one Si adatom on Nb(110)", "series": ["Adatoms on Nb(110), in which the adatom changes", "Si adatoms on metals' bcc (110) faces, in which the substrate's metal changes"], "substrate": "The cell has Nb₆₄ and one adatom, in 11.41 × 11.41 Å at 109°, and is 22.5 Å high. It was cut from the bcc crystal (a = 3.294 Å in r²SCAN+rVV10), with close-packed rows along x, and its lowest 32 atoms are held. The clean slab was relaxed in each semilocal method, also from one random shake, which found nothing lower by over 0.02 eV. No other reconstruction was tried, whatever the real face does.", "method": {"r²SCAN+rVV10": "Plane-wave PAW in the DFT code, with a cutoff of 450 eV (the middle of a smooth one), 3 × 3 k-points centred on Γ, Gaussian smearing of 0.15 eV extrapolated to zero, and a dipole correction. Sites and saddles were run without spin, unless a test of each found a lower magnetic state. Each site and saddle is converged to 0.03 eV/Å on DFT's own forces, and each saddle's DFT curvature along its path is negative or nearly zero, unless a doubt says otherwise. Forces had an SCF tolerance of 1e-6 eV an atom, which is looser than the default. Each energy had the default, and the program's search for lower electronic states.", "PBEsol": "Converged in the same way at its own lattice constant (-0.7%), with a cutoff of 420 eV. Its points began at r²SCAN+rVV10's, and it had no search of its own for other sites or paths.", "RPBE": "Converged in the same way at its own lattice constant (+1.1%), with a cutoff of 420 eV. Its points began at r²SCAN+rVV10's, and it had no search of its own for other sites or paths.", "search": "The learned potential PET-MAD-S v1.6.0, corrected to this case's 12 r²SCAN+rVV10 points, proposed the structures. From 6 unlike places it found 1 site and traced 2 paths between sites, and 1 exchange with one surface atom, of which DFT followed the lowest if it came within about 0.6 eV of the hops. Every energy here is DFT's, but which sites a saddle joins, and the stability of each point in other directions, rest on that corrected potential. An exchange that DFT didn't follow can still end far below the adatom's lowest site.", "left_out": "The energies have no zero-point or thermal part, and no spin–orbit coupling. The cell is neutral, and the surface has no defects but those named."}, "known_errors": ["Against 87 measured barriers on flat faces, mostly of metals, r²SCAN+rVV10's median error is 26% (0.08 eV), more often too high than too low, which misses our mark of 20%. Between cases that share an adatom or a substrate and differ by over 0.1 eV, it has the right order in 169 of 186 pairs, with a mean error of 47% of the mean difference. The measurements have errors too, and those of different laboratories sometimes differ severalfold. On the 67 that all three have, the median errors are 25% in r²SCAN+rVV10, 26% in PBEsol and 19% in RPBE.", "Against 26 measured adsorption energies of metal atoms, nearly all on metals, r²SCAN+rVV10's median error is 26% (0.53 eV; always guessing the measured median gives 15%), and it binds too strongly in 21. That misses our mark of 10%.", "A harder search from other starts, begun on another potential, was made for 24 random cases of this sort. It changed none of 31 barriers by over 0.03 eV, and 2 more had a value in only one of the searches. Rearranged structures are only met by chance, and it met one over 0.1 eV below the usual search's lowest in 1 of those cases. In one its lowest site was 1.6 eV (20%) higher.", "In 15 random cases on flat metals, two more layers with a finer k-mesh and more vacuum changed barriers by a mean of 0.01 eV (2% of their mean size) and at most 0.03 eV, and adsorption energies by a mean of 0.04 eV (1% or less of their mean size) and at most 0.14 eV. In 1 case the larger cell gave no barrier. In one more the two cells' lowest sites were unlike structures, 2.8 eV apart.", "In 11 random cases on flat metals, a wider cell changed barriers by a mean of 0.01 eV (3% of their mean size) and at most 0.07 eV, and adsorption energies by a mean of 0.04 eV (1% of their mean size) and at most 0.11 eV. In one more the two cells' lowest sites were unlike structures, 1.1 eV apart."], "meanings": "An adsorption energy is from the clean slab and the free atom, and is negative where the atom binds. A barrier for hopping is the highest saddle on the lowest route that was found from the adatom's lowest site to a copy of it, less that site's energy. A structure counts as rearranged, and not as a site, if an atom of the slab has left its place, or if the adatom lies over 2 Å below where it would touch the slab from above (by covalent radii).", "energies_eV": {"barrier for hopping, in the easiest direction": {"r²SCAN+rVV10": 0.525, "PBEsol": 0.543, "RPBE": 0.5}, "adsorption energy": {"r²SCAN+rVV10": -5.324, "PBEsol": -5.39, "RPBE": -4.68}}, "agreement_between_methods": ["The barrier for hopping spans 0.043 eV among these 3 methods, or 8% of their mean size.", "The adsorption energy spans 0.710 eV among these 3 methods, or 14% of their mean size.", "They agree on the sign of each energy that more than one of them gives."], "rates_per_second": {"about": "At 25, 100, 250 and 400 °C, for crossing one copy of that saddle from the site that its barrier counts from, by transition-state theory with no tunnelling or recrossing. Every method takes r²SCAN+rVV10's prefactors, which treat the adatom alone, on a held slab, as a quantum harmonic oscillator. The prefactors haven't been checked against measurements, and an error of 0.1 eV in a barrier changes a rate 49-fold at 25 °C and 5.6-fold at 400 °C.", "hopping, in the easiest direction": {"prefactor": "5.3e12, 5.2e12, 5.2e12, 5.1e12 (from vibrations of 4.6, 8.6 and 8.9 THz at the site, and 7.6 and 9.2 THz across the saddle)", "r²SCAN+rVV10": "7.1e3, 4.2e5, 4.5e7, 6.0e8", "PBEsol": "3.5e3, 2.4e5, 3.0e7, 4.4e8", "RPBE": "1.9e4, 9.2e5, 7.9e7, 9.3e8", "fastest_over_slowest": "5.3, 3.8, 2.6, 2.1"}}, "routes_in_r²SCAN+rVV10": {"barrier for hopping, in the easiest direction": "Routes of this height span the whole plane. On the corrected potential one of them has 1 move, of 2.9 Å, and advances by (2.9, 0.0) Å."}, "sites_and_saddles_in_r²SCAN+rVV10": {"lowest site": {"place": "a long bridge (the lattice's own site)", "nearest_neighbours_A": "2 Nb at 2.47, 2 Nb at 2.79", "height_over_the_clean_slab's_outermost_atom_A": 1.6, "most_displaced_atom_of_the_slab": "Nb, by 0.19 Å", "adatom's_Bader_charge_e": -0.78, "adatom's_Hirshfeld_moment_muB": 0.0, "change_in_the_work_function_eV": 0.07, "atoms_around_the_adatom_A": "Si 0.00 0.00 0.00; Nb 1.05 1.49 -1.66; Nb -1.05 -1.49 -1.66; Nb 1.93 -1.36 -1.48; Nb -1.93 1.36 -1.48; Nb 0.00 0.00 -3.82"}, "saddle of the hop": {"energy_over_the_lowest_site_eV": 0.525, "place": "a short bridge", "nearest_neighbours_A": "2 Nb at 2.47", "height_over_the_clean_slab's_outermost_atom_A": 1.78, "most_displaced_atom_of_the_slab": "Nb, by 0.23 Å", "adatom's_Bader_charge_e": -0.71, "adatom's_Hirshfeld_moment_muB": 0.0, "change_in_the_work_function_eV": 0.07, "adatom's_rough_share_of_the_motion_along_the_path": 0.9, "atoms_around_the_adatom_A": "Si 0.00 0.00 0.00; Nb 1.65 -0.01 -1.84; Nb -1.65 0.02 -1.84; Nb -0.47 -2.56 -1.66; Nb 0.46 2.56 -1.66; Nb 2.44 -2.72 -1.76; Nb -2.44 2.72 -1.76"}}, "clean_surface": {"work_function_eV": {"r²SCAN+rVV10": 4.67, "PBEsol": 4.6, "RPBE": 4.35}, "top_layer's_d_band_centre_from_the_Fermi_level_eV": {"r²SCAN+rVV10": {"Nb": 0.98}}}, "free_atom": {"moment_muB": {"r²SCAN+rVV10": 2.0, "PBEsol": 2.0, "RPBE": 2.0}}, "run_times": ["r²SCAN+rVV10 relaxation of a bulk metal in the DFT code (1 atoms): 10 s on 8 vCPUs (AMD EPYC).", "r²SCAN+rVV10 relaxation of a clean slab (64 atoms): 424 s on 16 vCPUs (AMD EPYC).", "search for sites and paths on the learned potential PET-MAD-S v1.6.0 (65 atoms): 94 s on 8 vCPUs (AMD EPYC).", "r²SCAN+rVV10 single points that steer the search in the DFT code, 2 runs (65 atoms): 12 to 18 s each on one H100.", "search for sites and paths on the learned potential PET-MAD-S v1.6.0, corrected to the DFT points so far, 3 runs (65 atoms): 167 to 233 s each on 8 vCPUs (Intel Xeon).", "r²SCAN+rVV10 points that settle a minimum, and its search for lower states, in the DFT code (65 atoms): 53 s on one H100.", "r²SCAN+rVV10 points that settle a saddle, and its search for lower states, in the DFT code (65 atoms): 52 s on one H100.", "r²SCAN+rVV10 single point of a clean slab, with the search for lower states, in the DFT code (64 atoms): 1,320 s on 16 vCPUs (Intel Xeon).", "r²SCAN+rVV10 states of a free atom in the DFT code (1 atoms): 172 s on 8 vCPUs (AMD EPYC).", "r²SCAN+rVV10 single points for the adatom's vibrations in the DFT code, 2 runs (65 atoms): 23 to 37 s each on one H100.", "PBEsol relaxation of a bulk metal in the DFT code (1 atoms): 8 s on 8 vCPUs (AMD EPYC).", "PBEsol relaxation of a clean slab, 2 runs (64 atoms): 22 to 318 s each on 16 vCPUs (AMD EPYC).", "PBEsol single point of a clean slab, with the search for lower states, in the DFT code (64 atoms): 333 s on 16 vCPUs (AMD EPYC).", "PBEsol states of a free atom in the DFT code (1 atoms): 39 s on 8 vCPUs (AMD EPYC).", "PBEsol points that settle a minimum, and its search for lower states, in the DFT code (65 atoms): 31 s on one H100.", "PBEsol points that settle a saddle, and its search for lower states, in the DFT code (65 atoms): 32 s on one H100.", "RPBE relaxation of a bulk metal in the DFT code (1 atoms): 8 s on 8 vCPUs (AMD EPYC).", "RPBE relaxation of a clean slab, 2 runs (64 atoms): 37 to 348 s each on 16 vCPUs (AMD EPYC).", "RPBE single point of a clean slab, with the search for lower states, in the DFT code (64 atoms): 356 s on 16 vCPUs (AMD EPYC).", "RPBE states of a free atom in the DFT code (1 atoms): 31 s on 8 vCPUs (AMD EPYC).", "RPBE points that settle a minimum, and its search for lower states, in the DFT code (65 atoms): 34 s on one H100.", "RPBE points that settle a saddle, and its search for lower states, in the DFT code (65 atoms): 45 s on one H100."]}